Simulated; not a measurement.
{"formula": "Li2SrHfF8", "space_group": "I-4", "property": "relaxed structure and formation energy", "method": {"name": "r²SCAN", "program": "dft", "known_error": "On oxides and halides in our tests, it missed measured formation enthalpies by 0.07 eV per atom and volumes by 1% on average. Its competing phases and elements may have used any of our builds. Put on one zero, their energies agreed within 0.13 meV per atom in nine of ten, but about one magnetic run in fifty ended in another state."}, "notes": ["A learned potential took the relaxation's first steps, and DFT finished it. No distortion of lower symmetry was looked for, except any that an order of spins or orbitals brings, so the crystal may be unstable against one.", "The values with spin–orbit coupling rest on a further run, with no atom moved. All the others leave it out.", "The hull is built from a list of measured and predicted phases of these elements, in the same method. Most of those were relaxed by a learned potential and then loosely by DFT, which in a few left the potential's cell as it was.", "In our tests the cohesive energies of 22 transition metals missed by 0.4 eV per atom on average, and a compound carries its elements' errors in proportion.", "A label such as Li1 counts that element's sites, in the structure's order.", "The formation energy is relative to bcc Li, fcc Sr (ferromagnetic in r²SCAN, unlike the real metal; the moments lower that metal by about 8 meV per Sr atom), hcp Hf and F₂ molecules.", "Our list of phases has no other structure of this formula, so none was compared.", "The gap of a halide in r²SCAN is typically 25 to 35% too narrow, by our tests."], "structure": {"cell": {"a": 5.157, "c": 10.922}, "sites": [["Li", "2a", 0, 0, 0], ["Li", "2c", 0, 0.5, 0.25], ["Sr", "2b", 0, 0, 0.5], ["Hf", "2d", 0, 0.5, 0.75], ["F", "8g", 0.1304, 0.2849, 0.9077], ["F", "8g", 0.1854, 0.7883, 0.3135]], "relaxed_in": "r²SCAN", "before_relaxation": {"source": "a calculated one, made by putting other elements into a structure from the Materials Project or the Crystallography Open Database and relaxing it with the learned potential PET-OMat", "space_group": "I-4", "cell": {"a": 5.251, "c": 10.938}, "sites": [["Li", "2a", 0, 0, 0], ["Li", "2c", 0, 0.5, 0.25], ["Sr", "2b", 0, 0, 0.5], ["Hf", "2d", 0, 0.5, 0.75], ["F", "8g", 0.1307, 0.2886, 0.9083], ["F", "8g", 0.1907, 0.7883, 0.313]]}}, "values": {"formation_energy_eV_per_atom": -3.848, "energy_above_hull_meV_per_atom": 5, "cohesive_energy_eV_per_atom": 5.38, "band_gap_eV": 7.8, "gap_is_direct": false, "least_direct_gap_eV": 7.86, "density_g_per_cm3": 4.94, "volume_Å3_per_atom": 12.1, "magnetic_order": "none", "formation_energy_with_spin_orbit_eV_per_atom": -3.846, "band_gap_with_spin_orbit_eV": 7.78, "least_direct_gap_with_spin_orbit_eV": 7.84, "dimensions_of_bonding": 3, "is_polar": false, "nearest_neighbours_Å": {"Li–F": 1.9, "Hf–F": 2.07, "Sr–F": 2.42}, "neighbours": {"Li1": "4 F at 1.90 Å [LiF₄ tetrahedron, angles 106 to 116°]", "Li2": "4 F at 1.90 Å [LiF₄, with angles of 98 and 137°]", "Sr": "8 F (4 at 2.42 and 4 at 2.50 Å) [SrF₈ triangular dodecahedron]", "Hf": "8 F (4 at 2.07 and 4 at 2.16 Å) [HfF₈ triangular dodecahedron]", "F1": "1 Li at 1.90 Å, 1 Hf at 2.16 Å and 1 Sr at 2.42 Å", "F2": "1 Li at 1.90 Å, 1 Hf at 2.07 Å and 1 Sr at 2.50 Å"}, "shortest_distances_of_other_pairs_Å": {"Li–Sr": 3.65, "Li–Hf": 3.65, "Li–Li": 3.76, "Sr–Hf": 3.76}, "lowest_mixture_of_other_formulas": [{"formula": "Sr5Hf3F22", "space_group": "P2_12_12", "share_of_atoms": 0.5, "formation_energy_eV_per_atom": -4.206, "structure_is_by_analogy": true}, {"formula": "Li4HfF8", "space_group": "Pnma", "share_of_atoms": 0.433, "formation_energy_eV_per_atom": -3.551, "structure_is_by_analogy": true}, {"formula": "LiF", "space_group": "Fm-3m", "share_of_atoms": 0.067, "formation_energy_eV_per_atom": -3.171, "structure_is_from": "the Materials Project"}], "energy_above_that_mixture_meV_per_atom": 5}, "notes_on_the_results": {"notes": ["Through its 4 F, each Li shares corners with 4 Sr and 4 Hf. Through its 8 F, Sr shares edges with 4 Hf, and corners with 8 Li. Through its 8 F, Hf shares edges with 4 Sr, and corners with 8 Li.", "The relaxed crystal is itself among the listed phases, one from OQMD.", "No moments survive from a start with parallel spins.", "The band gap is indirect, from a point near k = (0.11, 0.23, 0.96) to the zone-boundary point k = (0.5, 0.5, 0). The least direct gap lies at a point near k = (0.6, 0.35, 0). Here k is in the reciprocal axes of the conventional cell."]}, "run_times": {"relaxation_and_ground_state": ["r²SCAN single point, 3 runs (12 atoms): from 8 s (4×4×4 k-mesh) to 24 s (245 k-points) on 4 vCPUs (Intel Xeon), summing to 50 s.", "r²SCAN relaxation (12 atoms, 75 k-points, 4 steps): 9 s on 4 vCPUs (AMD EPYC).", "r²SCAN single point with band energies, 2 runs (12 atoms, 75 k-points): 7 s (bands at 31 k-points) and 14 s (bands at 82 k-points) on 4 vCPUs (AMD EPYC).", "r²SCAN+SOC single point with band energies (12 atoms, 4×4×4 k-mesh, bands at 11 k-points): 12 s on 16 vCPUs (Intel Xeon).", "Together these used 8.5 vCPU-minutes."]}}